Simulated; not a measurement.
{"title": "GeH₄(g) → GeH₃* + H*, at two neighbouring atoms of a step's edge (bare Si and bare Si) on otherwise H-covered 4H-SiC(000-1) with bilayer steps", "sort": "dissociative adsorption", "process": "epitaxy on 4H-SiC from the vapour, or its doping, pretreatment or contamination", "equation": "GeH₄(g) → GeH₃* + H*", "surface": "H-covered 4H-SiC(000-1) with bilayer steps: the face that ends in C, with a strip of the top bilayer, four zigzag chains wide, that runs along ⟨11-20⟩ and repeats every eight. The slab is two atomic layers thinner between the strips. The site is at the edge that ends in atoms with one dangling bond each. At the other edge, a top atom of Si is bonded to the lower terrace, and one of C bears two H. The terraces are far narrower than an off-axis wafer's, and only one of the polytype's two sorts of bilayer is on top. Each dangling bond bears H, except at the reacting site. The site is two neighbouring atoms of a step's edge (Si and Si), which are bare. What it costs to uncover a site isn't counted. In the equation, * marks a group on the surface.", "molecules": ["germane"], "series": [{"series": "dissociative adsorption, as the face changes (reaction: GeH₄(g) → GeH₃* + H*; crystal: 4H-SiC; cover of the other sites: H)", "what_changes": "the face", "here": "(000-1) with bilayer steps, at two neighbouring atoms of a step's edge (bare Si and bare Si)"}, {"series": "dissociative adsorption, as the reaction changes (crystal: 4H-SiC; face: (000-1) with bilayer steps; cover of the other sites: H; at two neighbouring atoms of a step's edge (bare Si and bare Si))", "what_changes": "the reaction", "here": "GeH₄(g) → GeH₃* + H*"}, {"series": "dissociative adsorption, as the site changes (reaction: GeH₄(g) → GeH₃* + H*; crystal: 4H-SiC; face: (000-1) with bilayer steps; cover of the other sites: H)", "what_changes": "the site", "here": "at two neighbouring atoms of a step's edge (bare Si and bare Si)"}], "method": {"slab": "The slab has 6 atomic layers, and was built at the bulk's r²SCAN+rVV10 lattice constants. Its lowest two layers are held, as is the underside's ending of H. The top's reconstruction and cover were chosen, and weren't tested against others. For this record DFT relaxed all but the 96 held atoms of the slab's 230 (Si₈₀C₈₀H₇₀), in a periodic cell of 12.30 by 21.30 Å at 90° (2.62 nm²) that is 25 Å high.", "dft": "Plane-wave PAW DFT in our DFT code, with a cutoff of 510 eV (around which the plane waves fade out), the single k-point (0.25, 0.25), Gaussian smearing of 0.02 eV and a dipole correction. Each gas is one molecule in a box, at the same cutoff. Structures were converged on r²SCAN+rVV10's own forces, to 0.03 eV/Å unless a doubt says otherwise, by our optimiser, in which a learned potential only chooses the next point. Each energy is then a single point with a search for lower electronic states, magnetic ones included. The values in HSE06-D3(BJ), rev-vdW-DF2, RPBE and ωB97M-V are such single points on r²SCAN+rVV10's structures, and not those methods' own minima or saddles. RPBE has no dispersion term, so can put a state that dispersion binds, as it does a large adsorbed molecule, far too high.", "search": "Paths were searched with the potential PET-MAD (PET-MAD-S 1.6, learned from r²SCAN without spin), with D3(BJ) added. From 2 choices of reacting atoms it relaxed 96 poses with the bonds half made, tried to climb from 2 of them to saddles, and drove the bonds from 10 other starts, and found 8 paths, repeats included. 2 of the lowest paths were then tried in DFT. The record gives one that runs downhill from the gas if there is one, and otherwise the lowest, preferring those without side reactions. Each saddle has a negative curvature in DFT, and was followed down on both sides. A lower path, or another reaction altogether, may exist. Any barrier between the gas and the path's start wasn't searched for in DFT.", "zero_point_terms": "They are harmonic, from the vibrations of 15 atoms at and around the reacting bonds, with all the others held. Each is for r²SCAN+rVV10's own states, and needn't suit a method whose value is between others.", "warnings": "The optimiser's points go through the program's interface for dynamics, which can warn of a trajectory's energy whenever the search jumps to an unrelated structure. A real change of electronic state at a given structure shows against its single point, and is then listed as a doubt."}, "known_errors": ["This sort of step missed our check against measurements. Against 3 measured activation energies of hydrides' and HCl's sticking on Si(001) and Ge(001), with zero-point terms added and the lowest of our mechanisms for each, r²SCAN+rVV10 was off by 0.33 eV on average (98% of their mean size), and too low in each. On the same structures the error was 0.26 eV (77%) in HSE06-D3(BJ), 0.21 eV (62%) in rev-vdW-DF2, 0.19 eV (57%) in RPBE. An apparent activation energy of sticking is only a rough measure of the saddle's energy from the gas.", "In 94 random steps of this kind, a second search with two to four times the tries found a path more than 0.1 eV lower, or one with no barrier, in 6, where barriers averaged 1.0 eV. Six slower ones hadn't ended, and neither search can find a mechanism that wasn't among its routes.", "On our structures, mostly of non-metals, VASP's single points repeated 133 of r²SCAN+rVV10's barriers to 0.008 eV on average (1% of their mean size), and 159 reaction energies to 0.012 eV (1%). A finer k-mesh moved such values by under 0.01 eV on average (under 1%), and by 0.17 eV at most.", "Energies are electronic ones, extrapolated to no smearing, with no zero-point, thermal or entropy terms and no spin–orbit coupling. They hold for this slab and coverage, and the slab's size wasn't varied for this case."], "doubts": ["Some of these results are doubtful; see the notes after them."], "reacting_bonds": {"site_and_mechanism": "GeH₃ goes to a surface Si atom and H to the other", "bonds_to_form": ["Ge231–Si18", "H232–Si19"], "bonds_to_break": ["Ge231–H232"]}, "outcome": "One saddle was found on the path.", "values": [{"quantity": "barrier", "definition": "The energy of the saddle less that of the path's start.", "eV": {"r²SCAN+rVV10": 0.04, "HSE06-D3(BJ)": 0.01, "rev-vdW-DF2": -0.07, "RPBE": 0.09, "ωB97M-V": 0.11}, "agreement": "The slab's 4 methods with dispersion disagree on the sign, and span 0.18 eV.", "zero_point_term_to_add_eV": {"r²SCAN+rVV10": -0.04}}, {"quantity": "saddle's energy from the gas", "definition": "The energy of the saddle less that of the reactants apart. It's negative where the saddle lies below the gas's level.", "eV": {"r²SCAN+rVV10": -0.19, "HSE06-D3(BJ)": -0.35, "rev-vdW-DF2": -0.32, "RPBE": 0.18, "ωB97M-V": -0.16}, "agreement": "The slab's 4 methods with dispersion agree on the sign, and span 0.19 eV, or 100% of r²SCAN+rVV10's value. RPBE, without dispersion, has the opposite sign to r²SCAN+rVV10.", "zero_point_term_to_add_eV": {"r²SCAN+rVV10": -0.01}}, {"quantity": "reverse barrier", "definition": "The energy of the saddle less that of the path's end.", "eV": {"r²SCAN+rVV10": 2.91, "HSE06-D3(BJ)": 3.1, "rev-vdW-DF2": 2.79, "RPBE": 2.61, "ωB97M-V": 3.43}, "agreement": "The slab's 4 methods with dispersion span 0.64 eV, or 22% of r²SCAN+rVV10's value.", "zero_point_term_to_add_eV": {"r²SCAN+rVV10": -0.1}}, {"quantity": "largest rise", "definition": "Each method's own largest rise from one state to a later one, between the reactants and the products, among the states that it calculated. In r²SCAN+rVV10 it's from the path's start to the saddle.", "eV": {"r²SCAN+rVV10": 0.04, "HSE06-D3(BJ)": 0.01, "rev-vdW-DF2": 0.0, "RPBE": 0.18, "ωB97M-V": 0.11}, "agreement": "The slab's 4 methods with dispersion span 0.11 eV.", "zero_point_term_to_add_eV": {"r²SCAN+rVV10": -0.04}}, {"quantity": "adsorption energy", "definition": "The energy of the path's start less that of the reactants apart. It's negative where the gas binds, before it reacts. Only places near the reacting sites were searched.", "eV": {"r²SCAN+rVV10": -0.24, "HSE06-D3(BJ)": -0.36, "rev-vdW-DF2": -0.25, "RPBE": 0.09, "ωB97M-V": -0.27}, "agreement": "The slab's 4 methods with dispersion agree on the sign, and span 0.12 eV, or 50% of r²SCAN+rVV10's value. RPBE, without dispersion, has the opposite sign to r²SCAN+rVV10.", "zero_point_term_to_add_eV": {"r²SCAN+rVV10": 0.03}}, {"quantity": "reaction energy", "definition": "The energy of the path's end less that of the reactants apart. It's negative where the step releases energy. The product is the minimum in which this path ends, and may not be the lowest.", "eV": {"r²SCAN+rVV10": -3.11, "HSE06-D3(BJ)": -3.45, "rev-vdW-DF2": -3.11, "RPBE": -2.43, "ωB97M-V": -3.6}, "agreement": "The slab's 4 methods with dispersion agree on the sign, and span 0.49 eV, or 16% of r²SCAN+rVV10's value. RPBE, without dispersion, has the same sign as r²SCAN+rVV10.", "zero_point_term_to_add_eV": {"r²SCAN+rVV10": 0.09}}], "rate_constants": {"about": "log₁₀ of rates in s⁻¹ over one saddle at one site, by harmonic transition-state theory. Each takes its method's energies, and r²SCAN+rVV10's quantum vibrations of the atoms that the zero-point terms cover, with those under 50 cm⁻¹ raised to that. The spread is that of the methods with dispersion. It isn't the whole error, since tunnelling, other paths, anharmonic motion and the other atoms' entropy are left out. None is given where a barrier is too low for the theory, or from a molecule that the method binds by under 3kT. They haven't been checked against measurements, and aren't rates of growth or etching.", "tables": [{"of": "From the gas over the saddle. It's for a free site and an ideal gas at 1 Torr, and holds while adsorbed molecules mostly desorb again. None is given where they would mostly fill the site.", "rates": [{"celsius": 1100, "log10_per_second": {"r²SCAN+rVV10": 3.8, "HSE06-D3(BJ)": 4.4, "rev-vdW-DF2": 4.3, "RPBE": 2.5, "ωB97M-V": 3.7}, "spread_in_decades": 0.7}, {"celsius": 1350, "log10_per_second": {"r²SCAN+rVV10": 3.9, "HSE06-D3(BJ)": 4.3, "rev-vdW-DF2": 4.2, "RPBE": 2.7, "ωB97M-V": 3.8}, "spread_in_decades": 0.5}, {"celsius": 1600, "log10_per_second": {"r²SCAN+rVV10": 3.9, "HSE06-D3(BJ)": 4.3, "rev-vdW-DF2": 4.2, "RPBE": 2.9, "ωB97M-V": 3.8}, "spread_in_decades": 0.5}]}, {"of": "Backwards from the path's end over the saddle.", "rates": [{"celsius": 1100, "log10_per_second": {"r²SCAN+rVV10": 3.1, "HSE06-D3(BJ)": 2.4, "rev-vdW-DF2": 3.6, "RPBE": 4.2, "ωB97M-V": 1.2}, "spread_in_decades": 2.4}, {"celsius": 1350, "log10_per_second": {"r²SCAN+rVV10": 4.8, "HSE06-D3(BJ)": 4.2, "rev-vdW-DF2": 5.1, "RPBE": 5.7, "ωB97M-V": 3.1}, "spread_in_decades": 2.0}, {"celsius": 1600, "log10_per_second": {"r²SCAN+rVV10": 6.0, "HSE06-D3(BJ)": 5.5, "rev-vdW-DF2": 6.3, "RPBE": 6.8, "ωB97M-V": 4.6}, "spread_in_decades": 1.7}]}]}, "notes": ["In the potential, 1 of the 8 paths that were found reached the product with no saddle.", "RPBE's values are less sure, since the program warned of the surface before the step (changed order)."], "states": {"about": "All of these are r²SCAN+rVV10's, unless a key names another method. An atom's number is its place in the cell, and a bonded neighbour is any atom within about 1.3 times the sum of the covalent radii, which at a saddle can be a mere contact. Energies count from the surface before the step, with any arriving gas far away. An imaginary wavenumber is from DFT's curvature along a direction that the optimiser's model gave, so its size is a lower limit. Stiff vibrations are the harmonic ones above 1300 cm⁻¹, of the atoms around the reacting bonds alone. Atoms' moments are Hirshfeld's. A slab's gap and edges are those of the whole thin slab at its k-points, surface states and underside included, so they aren't the material's own. Those points omit Γ, so they can overstate even the slab's gap, and serve only to compare states. Where a molecule has no bound empty level, its LUMO is a state of its box. The dipole is the whole cell's, and is positive where its positive end is on top.", "in_order": [{"state": "the surface before the step", "is": "a minimum", "stiff_vibrations_per_cm": [3013, 3014, 3021], "bonded_neighbours_Å": {"Si18": "C1 1.87, C2 1.87, C46 1.88", "Si19": "C3 1.87, C2 1.87, C47 1.88"}, "bader_charges_e": {"Si18": 2.15, "Si19": 2.15}, "moments_muB": {"cell": 2.0, "Si19": 0.6, "Si18": 0.6, "C2": 0.11}, "gap_eV": {"r²SCAN+rVV10": 1.71, "HSE06-D3(BJ)": 2.13}, "band_edges_from_the_vacuum_eV": {"r²SCAN+rVV10": {"highest_filled": -3.64, "lowest_empty": -1.94}, "HSE06-D3(BJ)": {"highest_filled": -3.94, "lowest_empty": -1.81}}, "dipole_e_Å": 2.48}, {"state": "the arriving gas", "is": "a molecule of GeH₄", "lengths_Å": {"Ge231–H232": 1.52}, "stiff_vibrations_per_cm": [2165, 2175, 2176, 2176], "bonded_neighbours_Å": {"Ge231": "H232 1.52, H235 1.52, H234 1.52, H233 1.52", "H232": "Ge231 1.52"}, "bader_charges_e": {"Ge231": 1.32, "H232": -0.33}, "homo_lumo_gap_eV": {"r²SCAN+rVV10": 8.5, "HSE06-D3(BJ)": 8.66}}, {"state": "the path's start", "is": "a minimum", "energy_eV": -0.24, "lengths_Å": {"Ge231–Si18": 3.68, "H232–Si19": 3.32, "Ge231–H232": 1.52}, "stiff_vibrations_per_cm": [2109, 2139, 2153, 2164, 3014, 3015, 3022], "bonded_neighbours_Å": {"Si18": "C1 1.87, C2 1.87, C46 1.88", "Si19": "C2 1.87, C3 1.87, C47 1.88", "Ge231": "H234 1.52, H232 1.52, H233 1.52, H235 1.53", "H232": "Ge231 1.52"}, "bader_charges_e": {"Si18": 2.16, "Si19": 2.15, "Ge231": 1.3, "H232": -0.33, "sum over the atoms from the gas": -0.04}, "moments_muB": {"cell": 0.0, "Si19": -0.55, "Si18": 0.52}, "gap_eV": {"r²SCAN+rVV10": 1.81, "HSE06-D3(BJ)": 2.25}, "dipole_e_Å": 2.43}, {"state": "the saddle", "is": "a saddle", "energy_eV": -0.19, "lengths_Å": {"Ge231–Si18": 3.27, "H232–Si19": 2.26, "Ge231–H232": 1.59}, "angles_deg": {"H232–Ge231–Si18": 62, "Ge231–H232–Si19": 157}, "imaginary_wavenumber_per_cm": 106, "stiff_vibrations_per_cm": [1446, 2058, 2104, 2123, 3014, 3015, 3017], "bonded_neighbours_Å": {"Si18": "C2 1.87, C1 1.87, C46 1.88", "Si19": "C2 1.86, C3 1.87, C47 1.88", "Ge231": "H234 1.53, H233 1.53, H235 1.54, H232 1.59", "H232": "Ge231 1.59"}, "bader_charges_e": {"Si18": 2.17, "Si19": 2.21, "Ge231": 1.21, "H232": -0.3, "sum over the atoms from the gas": -0.13}, "moments_muB": {"cell": 0.0, "Si18": 0.43, "Si19": -0.41}, "gap_eV": {"r²SCAN+rVV10": 1.64, "HSE06-D3(BJ)": 2.02}, "dipole_e_Å": 2.34}, {"state": "the path's end", "is": "a minimum", "energy_eV": -3.11, "lengths_Å": {"Ge231–Si18": 2.41, "H232–Si19": 1.5, "Ge231–H232": 3.26}, "stiff_vibrations_per_cm": [2068, 2105, 2113, 2145, 3003, 3007, 3008], "bonded_neighbours_Å": {"Si18": "C2 1.87, C1 1.87, C46 1.89, Ge231 2.41", "Si19": "H232 1.50, C3 1.86, C2 1.87, C47 1.88", "Ge231": "H234 1.53, H235 1.53, H233 1.54, Si18 2.41", "H232": "Si19 1.50"}, "bader_charges_e": {"Si18": 2.41, "Si19": 2.88, "Ge231": 0.75, "H232": -0.71, "sum over the atoms from the gas": -0.99}, "gap_eV": {"r²SCAN+rVV10": 3.28, "HSE06-D3(BJ)": 3.89}, "dipole_e_Å": 2.34}]}, "structures": {"about": "Positions in Å of the reacting groups and the atoms that hold them, with the vacuum along +z. The slab is periodic in its plane, so two bonded atoms may be printed a cell apart. The minima and saddles are r²SCAN+rVV10's.", "the path's start": "C1 1.53 9.73 13.13; C2 4.61 9.73 13.13; C3 7.69 9.72 13.13; Si18 3.07 8.87 12.50; Si19 6.15 8.86 12.50; C46 3.08 8.88 10.62; C47 6.15 8.88 10.62; Ge231 3.39 6.03 14.80; H232 4.76 6.43 14.29; H233 2.65 7.24 15.34; H234 2.58 5.38 13.69; H235 3.55 5.02 15.94", "the saddle": "C1 1.53 9.73 13.13; C2 4.61 9.72 13.12; C3 7.70 9.73 13.13; Si18 3.06 8.88 12.51; Si19 6.16 8.88 12.51; C46 3.07 8.88 10.63; C47 6.15 8.88 10.63; Ge231 4.04 6.41 14.43; H232 5.14 7.14 13.55; H233 3.30 7.35 15.39; H234 3.05 5.51 13.70; H235 4.88 5.48 15.32", "the path's end": "C1 1.53 9.74 13.13; C2 4.62 9.75 13.12; C3 7.69 9.74 13.12; Si18 3.08 8.86 12.55; Si19 6.15 8.88 12.51; C46 3.07 8.86 10.66; C47 6.15 8.87 10.63; Ge231 3.07 6.86 13.90; H232 6.15 7.47 13.03; H233 3.29 7.41 15.32; H234 1.75 6.09 13.96; H235 4.16 5.81 13.69"}, "notes_on_the_results": {"doubts": ["One of the potential's lowest adsorbed complexes reacted as DFT relaxed it, by this step or another, so there may be a way with no barrier, or a deeper well before the saddle.", "The total spin changes between the reactants apart and the path's start. The crossing between the spin states wasn't calculated, and may lie higher or slow the step.", "The single point of the surface before the step has a force of 0.11 eV/Å, where the run that made its structure had 0.02.", "The program warned of the electronic state or energy of the surface before the step (changed order).", "The single point of the path's start has a force of 0.15 eV/Å, where the run that made its structure had 0.03.", "The program warned of the electronic state or energy of the path's start (changed order).", "The program warned of the electronic state or energy of the saddle (changed order)."]}, "run_times": ["relaxations with the learned potential PET-MAD and D3(BJ) (230 atoms): 50 s on 8 vCPUs (Intel Xeon).", "r²SCAN+rVV10 relaxation in our DFT code, with the learned potential PET-MAD choosing the steps, 6 runs (230 to 235 atoms): 115 to 1,190 s each on 16 vCPUs (AMD EPYC).", "r²SCAN+rVV10 single point in our DFT code, with a search for lower electronic states, 9 runs (230 to 235 atoms): 201 to 517 s each on 16 vCPUs (AMD EPYC, Intel Xeon).", "search for the step's paths with the learned potential PET-MAD and D3(BJ) (235 atoms): 2,677 s on 16 vCPUs (Intel Xeon).", "r²SCAN+rVV10 relaxation of a molecule in our DFT code, with the learned potential PET-MAD choosing the steps (5 atoms): 18 s on 8 vCPUs (AMD EPYC).", "r²SCAN+rVV10 single point of a molecule in our DFT code, with a search for lower electronic states (5 atoms): 19 s on 8 vCPUs (AMD EPYC).", "r²SCAN+rVV10 search for saddles and their ends in our DFT code, with the learned potential PET-MAD choosing the steps (235 atoms): 13,080 s on 16 vCPUs (Intel Xeon).", "rev-vdW-DF2 single point of a molecule in our DFT code, with a search for lower electronic states (5 atoms): 11 s on 8 vCPUs (AMD EPYC).", "RPBE single point of a molecule in our DFT code, with a search for lower electronic states (5 atoms): 6 s on 8 vCPUs (AMD EPYC).", "HSE06-D3(BJ) single point of a molecule in our DFT code, with a search for lower electronic states (5 atoms): 16 s on 8 vCPUs (AMD EPYC).", "ωB97M-V single point of a molecule in our DFT code, with a search for lower electronic states (5 atoms): 36 s on 8 vCPUs (AMD EPYC).", "rev-vdW-DF2 single point in our DFT code, with a search for lower electronic states (230 atoms): 320 s on 16 vCPUs (AMD EPYC).", "RPBE single point in our DFT code, with a search for lower electronic states (230 atoms): 215 s on 16 vCPUs (AMD EPYC).", "HSE06-D3(BJ) single point in our DFT code, with a search for lower electronic states (230 atoms): 30 s on one H200.", "ωB97M-V single point in our DFT code, with a search for lower electronic states (230 atoms): 106 s on one H200.", "rev-vdW-DF2 single points on 3 structures in our DFT code, with a search for lower electronic states (235 atoms): 1,584 s on 16 vCPUs (AMD EPYC).", "RPBE single points on 3 structures in our DFT code, with a search for lower electronic states (235 atoms): 837 s on 16 vCPUs (Intel Xeon).", "HSE06-D3(BJ) single points on 3 structures in our DFT code, with a search for lower electronic states (235 atoms): 3,732 s on 16 vCPUs (Intel Xeon).", "a run of our DFT code that needed more memory (235 atoms): 3,076 s on 16 vCPUs (Intel Xeon).", "ωB97M-V single points on 3 structures in our DFT code, with a search for lower electronic states (235 atoms): 15,664 s on 32 vCPUs (AMD EPYC 9755).", "r²SCAN+rVV10 force constants by finite differences in our DFT code, 4 runs (230 to 235 atoms): 2,645 to 7,614 s each on 16 vCPUs (AMD EPYC, AMD EPYC 9755).", "r²SCAN+rVV10 force constants by finite differences in our DFT code (5 atoms): 53 s on 8 vCPUs (AMD EPYC)."]}